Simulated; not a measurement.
{"formula": "Sr2VO4", "space_group": "Pna2_1", "property": "effective masses", "method": {"name": "r²SCAN+U without spin–orbit coupling or phonons, as the bare bands' conductivity masses, averaged over each edge's carriers at 300 K", "program": "The DFT code and BoltzTraP2 26.3.1"}, "notes": ["A carrier's mass is the harmonic mean over directions.", "The distance to the next band is the least at one k-point, among the states within 0.1 eV of the edge.", "The moments are held in their order, which a real crystal may have lost at 300 K. Another order, even of nearly the same energy, can halve or double a heavy mass.", "Values are capped at 50 mₑ. A heavier mass is only rough, and the interpolation's noise can make it far too light.", "These masses can depend strongly on the U, and with the same U two codes differed by a quarter in one of our tests. Real carriers in such a crystal may hop as small polarons, which are left out.", "Coordinates of k are in the reciprocal axes of the conventional cell.", "The remaining notes are on the crystal's structure and ground state.", "A crystal with this formula and space group has been made, but this one began from another, predicted structure, and needn't have the same arrangement of atoms.", "r²SCAN+U can choose the wrong magnetic order, or give one to a crystal that really has none.", "A U can give moments to a compound with one d electron that really has none, as it does the metal SrVO₃, and VO₂, whose ions really pair."], "caution": "Some of these results are doubtful; see the notes after them.", "values": {"electron_mass_mₑ": 12, "electron_masses_by_direction_mₑ": {"along b": 4.7, "along c": 31, "along a": "over 50"}, "electron_density_of_states_mass_mₑ": 7.5, "effective_density_of_conduction_states_at_300_K_per_cm3": 5.2e+20, "conduction_bottom_at": "Γ", "distance_to_the_next_conduction_band_of_its_spin_eV": 0.0, "hole_mass_mₑ": "over 50", "hole_masses_by_direction_mₑ": {"along c": "over 50", "along b": "over 50", "along a": "over 50"}, "hole_density_of_states_mass_mₑ": 21, "effective_density_of_valence_states_at_300_K_per_cm3": 2.5e+21, "valence_top_at": "zone-boundary point k = (0.5, 0.5, 0)", "distance_to_the_next_valence_band_of_its_spin_eV": 0.0}, "structure": {"cell": {"a": 14.03, "b": 5.805, "c": 10.136}, "sites": [["Sr", "4a", 0.0494, 0.2311, 0], ["Sr", "4a", 0.1205, 0.1903, 0.357], ["Sr", "4a", 0.1302, 0.7291, 0.778], ["Sr", "4a", 0.205, 0.6918, 0.1333], ["V", "4a", 0.0283, 0.2755, 0.6471], ["V", "4a", 0.2227, 0.6973, 0.4886], ["O", "4a", 0.012, 0.0647, 0.7693], ["O", "4a", 0.0274, 0.4694, 0.2173], ["O", "4a", 0.046, 0.7836, 0.0046], ["O", "4a", 0.1222, 0.8639, 0.5362], ["O", "4a", 0.1385, 0.3852, 0.5846], ["O", "4a", 0.1992, 0.1398, 0.1315], ["O", "4a", 0.209, 0.4501, 0.9251], ["O", "4a", 0.2426, 0.5073, 0.3536]], "relaxed_in": "r²SCAN+U (U = 1 eV on V)", "starting_structure": "a calculated one from the Open Quantum Materials Database"}, "ground_state": {"method": "r²SCAN+U", "program": "dft", "energy_above_hull_meV_per_atom": 8, "magnetic_order": "antiferromagnetic"}, "notes_on_the_results": {"notes": ["Electrons, whose edge lies at Γ: 4.71 mₑ along b, 30.7 along c and 100 along a, with a harmonic mean of 11.8. Their density-of-states mass, with all bands and valleys, is 7.50 mₑ. At the edge's own wavevector, the next band of its spin lies 0.06 eV higher. Among the states within 0.1 eV of the edge, that vertical distance falls to zero.", "The valence band comes within 0.02 eV of its top at Γ too.", "Holes, whose edge lies at the zone-boundary point k = (0.5, 0.5, 0): 55 mₑ along c, 76 along b and over 4700 along a, with a harmonic mean of 95. Their band comes within 0.02 eV of that edge at Γ, where the gap counts as direct. Their density-of-states mass, with all bands and valleys, is 21.5 mₑ. At the edge's own wavevector, the next band of its spin lies 0.06 eV lower. Among the states within 0.1 eV of the edge, that vertical distance falls to zero.", "The gap of these bands, 1.13 eV, is well under HSE06's, 2.73, but HSE06 can overstate the gaps of such compounds, so either may be the nearer.", "A check of the slopes at some points suggests that the interpolation makes the holes about 10% too heavy.", "The remaining notes are on the crystal's structure and ground state.", "Another structure of this formula, a measured one (COD 1008477) in space group I4/mmm, lies 8 meV per atom below the crystal."], "on_the_method": {"known_error": "We have no test on magnets or on bands as narrow as its electrons' and holes', whose masses depend strongly on the functional and the U, and whose real carriers often hop as small polarons."}}, "run_times": {"this_property": ["r²SCAN+U single point with band energies, 5 runs (56 atoms, 48 k-points, spin-polarised): from 99 s (bands at 1 k-point) to 15 min (bands at 320 k-points) on 16 vCPUs (AMD EPYC), summing to 35 min.", "BoltzTraP2, band interpolation and Boltzmann transport (56 atoms, 16 bands, 92 irreducible k-points): 3 s on 4 vCPUs (AMD EPYC).", "Together these used 9.5 vCPU-hours."]}}